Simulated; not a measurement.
{"formula": "CaSnTeO6", "space_group": "P-31c", "property": "elastic stiffness", "method": {"name": "r²SCAN, from the stresses under strains of about 1% with the atoms relaxed, at 0 K", "program": "dft", "known_error": "In our tests of r²SCAN on semiconductors and insulators without moments, the bulk modulus was typically 6% from the measured one (167 crystals), and the shear modulus 4%, mostly too high (57)."}, "notes": ["The constants are the independent ones, in Voigt's notation, with x along a and y in the plane of a and b.", "The first three moduli are a polycrystal's, as Hill's means of Reuss's and Voigt's bounds, and they give the sound speeds and the Debye temperature. The hydrostatic bulk modulus is a single crystal's, in the limit of zero pressure. The minimum conductivity is Cahill's estimate of what vibrations alone would carry in the same solid fully disordered, at high temperature, and isn't the crystal's.", "An elastically stable crystal can still have unstable vibrations.", "The values leave out spin–orbit coupling.", "The remaining notes are on the crystal's structure and ground state.", "The gap in r²SCAN is typically 20 to 30% too narrow, by our tests."], "values": {"bulk_modulus_GPa": 107, "shear_modulus_GPa": 55.4, "young_modulus_GPa": 142, "poisson_ratio": 0.28, "elastically_stable": true, "elastic_constants_GPa": {"C11": 254, "C12": 118, "C13": 56.7, "C33": 110, "C44": 47.4, "C15": 11.1}, "density_g_per_cm3": 5.25, "hydrostatic_bulk_modulus_GPa": 94.6, "bulk_modulus_bounds_GPa": [94.6, 120], "shear_modulus_bounds_GPa": [52.5, 58.3], "universal_anisotropy_index": 0.82, "bulk_over_shear_modulus": 1.94, "young_moduli_along_x_y_z_GPa": [184, 184, 93.0], "linear_compressibilities_along_x_y_z_per_TPa": [1.55, 1.55, 7.47], "longitudinal_sound_speed_km_per_s": 5.87, "transverse_sound_speed_km_per_s": 3.25, "mean_sound_speed_km_per_s": 3.62, "debye_temperature_K": 453, "minimum_lattice_thermal_conductivity_W_per_m_K": 1.2}, "structure": {"cell": {"a": 5.285, "c": 9.99}, "sites": [["Ca", "2b", 0, 0, 0], ["Sn", "2c", "1/3", "2/3", 0.25], ["Te", "2d", "2/3", "1/3", 0.25], ["O", "12i", 0.0191, 0.3767, 0.6413]], "relaxed_in": "r²SCAN", "starting_structure": "a calculated one from the Alexandria database"}, "ground_state": {"method": "r²SCAN", "program": "dft", "energy_above_hull_meV_per_atom": 0, "magnetic_order": "none"}, "run_times": {"this_property": ["r²SCAN relaxation in a fixed cell for the elastic constants, 5 runs (18 atoms, 75 k-points): from 7 s to 22 s (both of those: 5 steps) on 16 vCPUs, summing to 69 s."]}}